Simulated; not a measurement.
{"formula": "Co2Rh3Pt3", "space_group": "Pmmm", "property": "Bader charges", "method": {"name": "r²SCAN, with Bader's analysis of the density", "program": "our DFT code", "known_error": "In our tests on over 100 crystals, our DFT code's and VASP's mean charges of an element differed by 0.01 e in the median, and by about 0.3 e at most, in perchlorates, where our DFT code's match a calculation with all the electrons."}, "notes": ["Sites are numbered by element in the order of the structure's list, and are given only where an element's atoms differ by 0.05 e or more.", "A Bader charge is not an oxidation state: in a salt it's usually smaller, and in an alloy it also counts how the atoms share the space.", "Our own script averages the atoms' charges, and gives any maximum of the density on a bond between two like atoms of a non-metal or metalloid to those atoms.", "Electrons between the atoms, as in an electride, count as an atom's unless the density has a maximum there.", "The values leave out spin–orbit coupling.", "The remaining notes are on the crystal's structure and ground state.", "r²SCAN puts the magnetic metals Cr, Fe and Co too low in energy beside many of their compounds, so one that has been made can seem unstable, most of all where that element is among its competing phases.", "r²SCAN can give a metal moments that are too large, or that the real one lacks, and can choose the wrong order."], "structure": {"cell": {"a": 3.84, "b": 3.852, "c": 7.503}, "sites": [["Co", "2q", 0, 0, 0.2453], ["Rh", "1b", 0.5, 0, 0], ["Rh", "1d", 0.5, 0, 0.5], ["Rh", "1e", 0, 0.5, 0], ["Pt", "1g", 0, 0.5, 0.5], ["Pt", "2t", 0.5, 0.5, 0.2478]], "relaxed_in": "r²SCAN", "starting_structure": "a calculated one from the Alexandria database"}, "values": {"mean_charges_e": {"Co": 0.65, "Rh": -0.02, "Pt": -0.42}, "charges_of_unlike_sites_e": {"Rh1": -0.05, "Rh2": 0.04, "Rh3": -0.04, "Pt1": -0.37, "Pt2": -0.44}, "mean_basin_volumes_Å3": {"Co": 9.9, "Rh": 14.1, "Pt": 16.3}}, "ground_state": {"method": "r²SCAN", "program": "our DFT code", "energy_above_hull_meV_per_atom": 11, "magnetic_order": "ferromagnetic"}, "run_times": {"this_property": ["Our DFT code, r²SCAN single point with Bader charges (8 atoms, 800 k-points, spin-polarised): 4.2 min on 16 vCPUs (AMD EPYC)."]}}